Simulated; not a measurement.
{"formula": "NaBr", "space_group": "Fm-3m", "property": "sound speeds, the Debye temperature, and rough estimates of the thermal conductivity", "method": {"name": "Christoffel's equation for sound, starting from the crystal as relaxed in revPBE", "program": "dft", "run_in": "revPBE", "by_quantity": ["Debye temperature, longitudinal speed of sound, transverse speed of sound: revPBE, from the elastic constants"], "in_general": "The elastic constants, from strained cells in the ground state's own method, give the speeds and the Debye temperature. Cahill's model gives the conductivity of a glass, and Slack's formula a rough one for the crystal, with no scattering calculated and the anharmonicity guessed from Poisson's ratio. In our test on 51 measured crystals, with r²SCAN's elastic constants, Slack's was typically off by a factor of 2.6, either way. The ground state's own program gives the stresses. Our own scripts fit the elastic constants to them, and apply the published formulas."}, "values": {"longitudinal_sound_speed_of_a_polycrystal_in_km/s": 3.16, "shear_sound_speed_of_a_polycrystal_in_km/s": 1.83, "Debye_mean_of_the_sound_speeds_in_km/s": 2.03, "highest_sound_speed_in_any_direction_in_km/s": 3.21, "lowest_sound_speed_in_any_direction_in_km/s": 1.79, "acoustic_impedance_of_a_polycrystal_in_MRayl": 9.2, "Debye_temperature_from_the_elastic_constants_in_K": 196, "least_lattice_thermal_conductivity_at_300_K_by_Cahill's_model_in_W/(m_K)": 0.39, "lattice_thermal_conductivity_at_300_K_by_Slack's_formula_in_W/(m_K)": 3.6}, "structure": {"cell": {"a": 6.174}, "sites": [["Na", "4a", 0, 0, 0], ["Br", "4b", 0.5, 0.5, 0.5]], "relaxed_in": "revPBE", "starting_structure": "a measured one from the Crystallography Open Database"}, "notes_on_the_results": {"notes": ["Sound, from the elastic constants by the DFT code's revPBE: in a polycrystal 3.16 km/s lengthwise and 1.83 in shear, from a bulk modulus of 16.0 GPa, a shear modulus of 9.7 GPa and a density of 2.90 g/cm³. Its acoustic impedance is 9.2 MRayl.", "The three waves' speeds in km/s are 3.21, 1.79 and 1.79 along a. Over all directions they range from 1.79 to 3.21.", "Debye temperature: 196 K, from a mean speed of 2.03 km/s, which is over the single crystal's directions and weights the slowest waves most.", "Cahill's model gives 0.39 W/(m K) at 300 K for the conductivity that its lattice would have as a glass, which is roughly the least that it could have.", "Slack's formula gives 3.6 W/(m K) at 300 K, for 2 atoms in the primitive cell and a Grüneisen parameter of 1.49, which is only guessed from Poisson's ratio, 0.25. No scattering of phonons was calculated."]}, "run_times": {"this_calculation": ["revPBE relaxation in a fixed cell for the elastic constants, 2 runs (2 atoms, 7×7×7 k-mesh, 1 step): 1 to 2 s each on 4 vCPUs (Intel Xeon)."]}}